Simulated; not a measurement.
{"formula": "Ga3AlP4", "space_group": "I-42m", "property": "core-level binding energy in X-ray photoemission", "of": {"line": "Al 2p3/2"}, "method": {"name": "HSE06 without the valence electrons' spin–orbit coupling, with a core electron taken out of one atom in a supercell of 64 atoms, and the valence electrons relaxed (ΔSCF)", "program": "dft", "known_error": "In our tests without moments, this calculation in HSE06 missed 25 measured lines of B to Ti by 0.45 eV on average, mostly on the low side."}, "notes": ["The hole leaves the supercell charged. The DFT code adds 0.21 eV for its periodic images, with the electrons' permittivity of 8.8 that it gives in r²SCAN.", "Counted from the valence band's top, an energy tells as much of that top as of the atom's charge, and a spectrum that is counted from the Fermi level would lie higher.", "The energies are the calculation's own, with no measured line to set their scale. In the supercell, the DFT code's search for a lower state of the electrons was off. Satellites, vibrations and surfaces are left out.", "The remaining notes are on the crystal's structure and ground state.", "The gap in r²SCAN is typically 20 to 30% too narrow, by our tests."], "structure": {"cell": {"a": 5.459, "c": 10.918}, "sites": [["Ga", "2a", 0, 0, 0], ["Ga", "4d", 0, 0.5, 0.25], ["Al", "2b", 0, 0, 0.5], ["P", "8i", 0.2503, 0.2503, 0.375]], "relaxed_in": "r²SCAN", "starting_structure": "a calculated one from the Alexandria database"}, "values": {"binding_energy_from_the_valence_band_top_eV": 72.48, "counted_from": "the valence band's top"}, "ground_state": {"method": "r²SCAN", "program": "dft", "energy_above_hull_meV_per_atom": 3, "magnetic_order": "none"}, "notes_on_the_results": {"notes": ["The same calculation in plain r²SCAN gives 74.25 eV. Part of that difference is the core's own, and alike in all of the element's crystals."]}, "run_times": {"this_property": ["HSE06 single point (8 atoms, 72 k-points): 9 s on 16 vCPUs (AMD EPYC).", "r²SCAN DFPT permittivity and Born charges with their ground state (8 atoms, 147 k-points, 147-point k-mesh for the density and further k-points of its own for the field's response): 8 s on 16 vCPUs (AMD EPYC).", "pydefect, image-charge correction: 1 s on 4 vCPUs (Intel Xeon).", "HSE06 ΔSCF core-level binding energy from a ground state and a spin-polarised core-hole run (64 atoms, 9 k-points): 24 min on 32 vCPUs (AMD EPYC).", "r²SCAN single point (8 atoms, 72 k-points): 7 s on 4 vCPUs (AMD EPYC).", "r²SCAN ΔSCF core-level binding energy from a ground state and a spin-polarised core-hole run (64 atoms, 9 k-points): 40 s on 16 vCPUs (AMD EPYC).", "Together these used 13 vCPU-hours."]}}